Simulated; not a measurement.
{"material": "Hf0.5Zr0.5O2 with La on 6.25% of the cation sites and compensating vacancies on 1.56% of the O sites, stress-free", "series": ["Hf0.5Zr0.5O2 with 2 X on cation sites and 1 anion vacancy, in a cell of 32 formula units, stress-free: the element X changes", "Fluorite oxides with 2 La on cation sites and 1 anion vacancy, in a cell of 32 formula units, stress-free: the host changes", "Hf0.5Zr0.5O2 with 2n La on cation sites and n anion vacancies, in a cell of 32 formula units, stress-free: the number n changes"], "method": "Plane-wave PAW DFT in our DFT code, with static nuclei, in a neutral periodic cell of 32 formula units, Hf15Zr15La2O63. Structures were searched with the learned potential PET-MAD, which also proposed the steps, and relaxed on r²SCAN+rVV10's forces at the k-point (¼, ¼, ¼). Values in r²SCAN, PBEsol and LDA are each relaxed again in that functional, on its own lattice, and HSE06's are single points on the r²SCAN+rVV10 structures. Energies, gaps and charges are taken on four k-points that include Γ, after a search for lower electronic states, which also tries spin in the main method, and in the others if the gap is narrow. A gap is between the last filled and the first empty level there, a defect's included. The smooth cutoff is centred at 570 eV, or 510 eV in HSE06. The cell's edges are free and its angles held. The polar phase's long axis is a, its polar and spacer layers alternate along b, and its polar axis is c. Space groups are those of the pure oxides. The starting state was tested for a plateau by relaxing its atoms further, towards 0.001 eV/Å, and then its cell if they moved, and any fall of over 0.5 meV per formula unit was kept. The reversed states and any minimum on a route weren't tested so. The cations are in one fixed quasi-random arrangement. Coordinations are Hoppe's effective ones, with their weighted bond lengths. The dopants' and vacancies' sites aren't searched again in the reversed state, so it can differ in energy. Uniform reversal is a climbing elastic band on which the rows of anions along c are held in step, as is the ions' net shift along a and b. The atoms are otherwise free. A barrier is its top over the starting state. That top wasn't tested for a second unstable direction, so a lower way may lie beside it. The polarisation is half the charge that a reversal moves along c, by Berry phases. Those phases, and the images' and the reversed state's energies, are at (¼, ¼, ¼). The steepest slope is the field along c at which the band's own path would run downhill throughout. Nothing is relaxed in a field, so it only estimates the intrinsic coercive field. Real films switch by nuclei and moving walls, at lower fields. The free path holds no atoms, and its barrier depends on the cell's size. It was searched with PET-MAD, on which its way between the saddles rests. The other methods have only the saddle that is highest in the main one.", "known_errors": ["The checks against measurements give mean differences, for r²SCAN+rVV10 unless another method is named. Our marks were set beforehand. A value's is in brackets, and changes between compositions or stresses have to be within 50% of their size, with 80% going the right way.", "The polarisation by the tetragonal route, against spontaneous ones inferred from Y-doped HfO2 films: 12% off on 3 values (mark 20%). This met our marks.", "That polarisation, against √3 times the remanent one of (111) HfO2 films with Ce, Y or Zr: 2.1 times as large on 5 values (mark 20%); the changes are 46% off; 2 of 2 go the right way. This missed our marks. A remanent value counts only the part of a film that is polar and switches.", "The steepest slope of a uniform reversal's energy against its polarisation, on the route where it's least, against the coercive fields along c of (111) HfO2 films with Ce, Y or Zr: 7.7 times as large on 5 values (mark 50%). This missed our marks. Films switch by nuclei and moving walls.", "Barriers have no measured values. Other dopants weren't checked, nor the effects of vacancies or strain.", "VASP's r²SCAN+rVV10 differs by 4% on 22 barriers (of 74 meV per formula unit on average).", "In undoped crystals, on 24 barriers (of 106 meV per formula unit on average), the differences from the RPA are 5% for r²SCAN+rVV10, 7% for r²SCAN, 5% for PBEsol, 9% for LDA and 12% for HSE06.", "The free path is searched twice, the second time harder, and the lower sound one is kept. ", "Our DFT code warns that the Berry phases' mesh is coarse, but 2×2×4 k-points changed 15 polarisations by 0.3% at most.", "Another quasi-random arrangement of the dopants changed 48 uniform barriers by 11% on average, and 37 meV per formula unit at most."], "starting_state": {"r²SCAN+rVV10": {"a_b_c_A": [5.281, 5.066, 5.108], "volume_per_cation_site_A3": 34.17, "by_element": {"La": {"coordination": 6.5, "bond_A": 2.393, "bader_charge_e": 2.14}, "Hf": {"coordination": 6.7, "bond_A": 2.133, "bader_charge_e": 2.73}, "Zr": {"coordination": 6.5, "bond_A": 2.141, "bader_charge_e": 2.68}, "O": {"coordination": 3.3, "bond_A": 2.141, "bader_charge_e": -1.36}}, "mean_anion_shifts_from_fluorite_A": {"tetragonal_along_a": 0.351, "polar_along_c": 0.277, "antipolar_along_c": 0.276}}, "gap_eV": {"r²SCAN+rVV10": 3.94, "HSE06": 5.01}}, "uniform_reversal": {"by the tetragonal structure": {"motion": "The threefold oxygens go back through their fluorite sites, and the same layers end polar.", "barrier_meV_per_formula_unit": {"r²SCAN+rVV10": 58.8, "r²SCAN": 55.0, "PBEsol": 52.1, "LDA": 50.6, "HSE06": 52.4}, "polarisation_uC_per_cm2": {"r²SCAN+rVV10": 47.2, "r²SCAN": 45.5, "PBEsol": 47.7, "LDA": 49.2}, "steepest_slope_as_a_field_there_and_back_MV_per_cm": {"r²SCAN+rVV10": [18.6, 7.2], "r²SCAN": [17.3, 6.0], "PBEsol": [16.9, 7.5], "LDA": [18.2, 7.8]}, "reversed_state's_energy_meV_per_formula_unit": {"r²SCAN+rVV10": 44.4, "r²SCAN": 42.7, "PBEsol": 39.0, "LDA": 39.7}, "r²SCAN+rVV10": {"tetragonal_minimum": "a distorted one, in which only 34% of the Hf and Zr that could have eight bonds keep them", "anions'_mean_travel_against_the_cations_A": 0.522, "effective_charge_of_an_anion_over_that_travel_e": -1.96, "images": {"charge_switched_uC_per_cm2": [0.0, 3.6, 7.7, 16.0, 20.7, 33.5, 42.2, 48.6, 58.2, 68.3, 74.6, 87.5, 94.4], "energy_meV_per_formula_unit": [0.0, 22.2, 29.1, 34.2, 28.1, 17.3, 23.6, 38.6, 55.6, 58.6, 50.7, 44.4], "largest_force_left_eV_per_A": 0.08}}, "top": {"r²SCAN+rVV10": {"a_b_c_A": [5.237, 5.115, 5.123], "volume_per_cation_site_A3": 34.3, "by_element": {"La": {"coordination": 7.6, "bond_A": 2.414, "bader_charge_e": 2.15}, "Hf": {"coordination": 6.2, "bond_A": 2.121, "bader_charge_e": 2.73}, "Zr": {"coordination": 6.5, "bond_A": 2.143, "bader_charge_e": 2.69}, "O": {"coordination": 3.2, "bond_A": 2.141, "bader_charge_e": -1.36}}, "mean_anion_shifts_from_fluorite_A": {"tetragonal_along_a": 0.275, "polar_along_c": -0.126, "antipolar_along_c": -0.089}}, "gap_eV": {"r²SCAN+rVV10": 4.39, "HSE06": 5.53}}}, "with the layers changing roles": {"motion": "The spacer layers turn polar as the polar ones turn into spacers. Halfway is the Pbcn structure, or the tetragonal one where the antipolar shift vanishes.", "barrier_meV_per_formula_unit": {"r²SCAN+rVV10": 53.3, "r²SCAN": 51.4, "PBEsol": 48.5, "LDA": 46.5, "HSE06": 48.5}, "polarisation_uC_per_cm2": {"r²SCAN+rVV10": 46.2, "r²SCAN": 44.0, "PBEsol": 46.5, "LDA": 49.1}, "steepest_slope_as_a_field_there_and_back_MV_per_cm": {"r²SCAN+rVV10": [11.0, 5.1], "r²SCAN": [10.8, 5.2], "PBEsol": [10.3, 4.7], "LDA": [10.4, 3.9]}, "reversed_state's_energy_meV_per_formula_unit": {"r²SCAN+rVV10": 29.6, "r²SCAN": 26.6, "PBEsol": 26.8, "LDA": 29.5}, "antipolar_shift_near_halfway_A": {"r²SCAN+rVV10": 0.04, "r²SCAN": 0.07, "PBEsol": 0.04, "LDA": 0.03}, "r²SCAN+rVV10": {"anions'_mean_travel_against_the_cations_A": 0.512, "effective_charge_of_an_anion_over_that_travel_e": -1.95, "images": {"charge_switched_uC_per_cm2": [0.0, 4.8, 10.2, 16.1, 22.5, 29.4, 37.1, 46.2, 56.0, 62.7, 70.2, 76.4, 82.4, 87.5, 92.4], "energy_meV_per_formula_unit": [0.0, 3.6, 14.1, 27.8, 40.2, 47.8, 50.1, 50.0, 52.4, 53.3, 49.9, 43.6, 37.6, 32.3, 29.6], "largest_force_left_eV_per_A": 0.08}}, "top": {"r²SCAN+rVV10": {"a_b_c_A": [5.248, 5.108, 5.11], "volume_per_cation_site_A3": 34.24, "by_element": {"La": {"coordination": 7.1, "bond_A": 2.395, "bader_charge_e": 2.14}, "Hf": {"coordination": 6.3, "bond_A": 2.125, "bader_charge_e": 2.73}, "Zr": {"coordination": 6.3, "bond_A": 2.138, "bader_charge_e": 2.69}, "O": {"coordination": 3.2, "bond_A": 2.139, "bader_charge_e": -1.36}}, "mean_anion_shifts_from_fluorite_A": {"tetragonal_along_a": 0.29, "polar_along_c": -0.065, "antipolar_along_c": 0.089}}, "gap_eV": {"r²SCAN+rVV10": 4.09, "HSE06": 5.19}}}, "across the cation planes": {"motion": "The threefold oxygens go on through a plane of cations, by the Pbcm structure. That moves charge the opposite way to the other two routes.", "barrier_meV_per_formula_unit": {"r²SCAN+rVV10": 136.1, "r²SCAN": 146.6, "PBEsol": 137.1, "LDA": 134.4, "HSE06": 164.3}, "polarisation_uC_per_cm2": {"r²SCAN+rVV10": 65.4, "r²SCAN": 66.7, "PBEsol": 65.7, "LDA": 65.4}, "steepest_slope_as_a_field_there_and_back_MV_per_cm": {"r²SCAN+rVV10": [16.5, 15.7], "r²SCAN": [17.1, 16.6], "PBEsol": [16.8, 17.0], "LDA": [17.6, 17.2]}, "reversed_state's_energy_meV_per_formula_unit": {"r²SCAN+rVV10": 5.7, "r²SCAN": 6.1, "PBEsol": 5.2, "LDA": 4.7}, "r²SCAN+rVV10": {"anions'_mean_travel_against_the_cations_A": 0.697, "effective_charge_of_an_anion_over_that_travel_e": -2.03, "images": {"charge_switched_uC_per_cm2": [0.0, 8.0, 18.3, 31.2, 47.8, 66.4, 84.2, 100.0, 113.2, 123.3, 130.8], "energy_meV_per_formula_unit": [0.0, 9.2, 43.1, 82.9, 120.1, 136.0, 121.7, 83.1, 39.3, 12.9, 5.7], "largest_force_left_eV_per_A": 0.05}}, "top": {"r²SCAN+rVV10": {"a_b_c_A": [5.309, 5.009, 5.04], "volume_per_cation_site_A3": 33.5, "by_element": {"La": {"coordination": 6.7, "bond_A": 2.418, "bader_charge_e": 2.13}, "Hf": {"coordination": 6.2, "bond_A": 2.113, "bader_charge_e": 2.71}, "Zr": {"coordination": 6.1, "bond_A": 2.13, "bader_charge_e": 2.67}, "O": {"coordination": 3.0, "bond_A": 2.117, "bader_charge_e": -1.35}}, "mean_anion_shifts_from_fluorite_A": {"tetragonal_along_a": 0.353, "polar_along_c": 0.625, "antipolar_along_c": 0.623}}, "gap_eV": {"r²SCAN+rVV10": 4.03, "HSE06": 5.05}}}}, "easiest_uniform_route": {"r²SCAN+rVV10": "with the layers changing roles", "r²SCAN": "with the layers changing roles", "PBEsol": "with the layers changing roles", "LDA": "with the layers changing roles", "HSE06": "with the layers changing roles"}, "lowest_free_path_found": {"search": "PET-MAD relaxed 14 paths, towards 3 reversed states. The one that was kept, by its r²SCAN+rVV10 top, began as the route across the cation planes, taken by single rows of oxygen. It has 6 high summits in PET-MAD, of which r²SCAN+rVV10 refined 1.", "barrier_meV_per_formula_unit": {"r²SCAN+rVV10": 39.6, "r²SCAN": 45.4, "PBEsol": 41.4, "LDA": 39.4, "HSE06": 52.8}, "PET-MAD": {"deepest_well_on_the_way_under_both_polar_states_meV_per_formula_unit": 7}, "r²SCAN+rVV10": {"barrier_eV_per_cell": 1.27, "barrier_over_the_lowest_uniform_one": 0.74, "rows_of_oxygen_at_the_top": {"under a fifth of the way": 4, "on their way": 4, "over four fifths of the way": 0}}, "top": {"r²SCAN+rVV10": {"a_b_c_A": [5.267, 5.036, 5.094], "volume_per_cation_site_A3": 33.79, "by_element": {"La": {"coordination": 6.2, "bond_A": 2.395, "bader_charge_e": 2.13}, "Hf": {"coordination": 6.6, "bond_A": 2.13, "bader_charge_e": 2.72}, "Zr": {"coordination": 6.5, "bond_A": 2.142, "bader_charge_e": 2.68}, "O": {"coordination": 3.3, "bond_A": 2.137, "bader_charge_e": -1.35}}, "mean_anion_shifts_from_fluorite_A": {"tetragonal_along_a": 0.352, "polar_along_c": 0.479, "antipolar_along_c": 0.483}}, "gap_eV": {"r²SCAN+rVV10": 4.13, "HSE06": 5.2}}}, "changes": {"from": "Hf0.5Zr0.5O2, stress-free", "the barrier to uniform reversal by the tetragonal structure, in meV per formula unit": {"r²SCAN+rVV10": -3.4, "r²SCAN": -6.1, "PBEsol": -7.1, "LDA": -6.3, "HSE06": -7.0, "methods_agree_on_the_sign": "yes"}, "the barrier to uniform reversal with the layers changing roles, in meV per formula unit": "Not compared, as the two cases' bands pass by different structures halfway.", "the barrier to uniform reversal across the cation planes, in meV per formula unit": {"r²SCAN+rVV10": -12.1, "r²SCAN": -15.2, "PBEsol": -15.3, "LDA": -13.9, "HSE06": -17.2, "methods_agree_on_the_sign": "yes"}, "the barrier on the lowest free path found, in meV per formula unit": {"r²SCAN+rVV10": -17.2, "r²SCAN": -16.0, "PBEsol": -14.9, "LDA": -16.5, "methods_agree_on_the_sign": "yes"}, "the polarisation that reverses by the tetragonal structure, in μC/cm²": {"r²SCAN+rVV10": -6.6, "r²SCAN": -6.5, "PBEsol": -6.8, "LDA": -7.5, "methods_agree_on_the_sign": "yes"}, "the polarisation that reverses across the cation planes, in μC/cm²": {"r²SCAN+rVV10": -1.9, "r²SCAN": -1.8, "PBEsol": -1.3, "LDA": -1.3, "methods_agree_on_the_sign": "yes"}}, "r²SCAN+rVV10_structure_at_the_top_with_the_layers_changing_roles": {"cell_A": [[10.496, 0.0, 0.0], [0.0, 10.216, 0.0], [0.0, 0.0, 10.219]], "fractional_positions": {"La": "0.9969 0.9935 0.0250; 0.2535 0.4971 0.2637", "Hf": "0.0038 0.9957 0.5225; 0.9973 0.2556 0.7706; 0.0118 0.4903 0.5202; 0.9892 0.7463 0.2747; 0.2648 0.2567 0.5279; 0.2624 0.7548 0.5256; 0.5016 0.2477 0.2812; 0.4925 0.2632 0.7831; 0.5048 0.5252 0.0087; 0.5098 0.4998 0.5280; 0.4992 0.7614 0.2789; 0.7484 0.9911 0.7710; 0.7538 0.2465 0.0107; 0.7585 0.2498 0.5240; 0.7552 0.7487 0.0117", "Zr": "0.9936 0.2476 0.2787; 0.9986 0.5034 0.0166; 0.9981 0.7477 0.7618; 0.2406 0.9982 0.2852; 0.2452 0.9968 0.7699; 0.2365 0.2352 0.0060; 0.2434 0.5033 0.7780; 0.2570 0.7645 0.0312; 0.4979 0.0168 0.0264; 0.5114 0.0017 0.5294; 0.4922 0.7642 0.7769; 0.7412 0.0069 0.2679; 0.7322 0.5038 0.2689; 0.7490 0.4952 0.7688; 0.7577 0.7501 0.5168", "O": "0.1533 0.1223 0.1450; 0.0873 0.1075 0.3808; 0.1681 0.1143 0.6263; 0.1124 0.1312 0.8793; 0.0879 0.3647 0.1423; 0.1425 0.3574 0.4090; 0.1076 0.3727 0.6533; 0.1443 0.3766 0.8985; 0.1516 0.6137 0.1044; 0.0884 0.6152 0.3835; 0.1650 0.6180 0.6292; 0.0881 0.6089 0.8664; 0.1144 0.8545 0.1624; 0.1518 0.8710 0.4084; 0.1041 0.8736 0.6482; 0.1505 0.8642 0.8891; 0.3964 0.1764 0.1260; 0.3455 0.1409 0.3831; 0.4194 0.1423 0.6368; 0.3529 0.1313 0.8812; 0.4048 0.3775 0.4036; 0.3575 0.3868 0.6517; 0.3897 0.3845 0.9119; 0.4053 0.6521 0.1304; 0.3513 0.6537 0.3858; 0.4170 0.6394 0.6344; 0.3520 0.6359 0.8865; 0.3509 0.9063 0.1448; 0.4026 0.8920 0.3988; 0.3580 0.8835 0.6497; 0.3963 0.8865 0.9015; 0.6396 0.1434 0.1438; 0.5982 0.1147 0.3894; 0.6690 0.1088 0.6321; 0.6016 0.1366 0.8901; 0.5362 0.4063 0.1619; 0.6517 0.3639 0.3917; 0.6049 0.3635 0.6464; 0.6407 0.3861 0.9026; 0.6495 0.6318 0.1319; 0.5901 0.6175 0.3842; 0.6664 0.6049 0.6248; 0.6069 0.6370 0.8799; 0.5909 0.8950 0.1531; 0.6509 0.8679 0.3933; 0.6077 0.8660 0.6475; 0.6419 0.8866 0.9034; 0.8799 0.1430 0.1485; 0.8446 0.1250 0.3965; 0.9176 0.1350 0.6366; 0.8476 0.1247 0.8825; 0.8203 0.3887 0.1379; 0.8975 0.3774 0.4005; 0.8576 0.3759 0.6501; 0.8948 0.3652 0.8996; 0.9042 0.6386 0.1288; 0.8381 0.6330 0.3747; 0.9115 0.6306 0.6254; 0.8476 0.6151 0.8893; 0.8380 0.8722 0.1526; 0.9027 0.8737 0.3992; 0.8542 0.8816 0.6407; 0.8826 0.8578 0.8835"}}, "run_times": ["tighter r²SCAN+rVV10 relaxations of the phases in our DFT code, 14 runs (95 atoms): 54 to 880 s each on 8 vCPUs (AMD EPYC, Intel Xeon).", "one route's r²SCAN+rVV10 relaxations and elastic bands in our DFT code, with starts and steps from PET-MAD, 4 runs (95 atoms): 628 to 1,766 s each on 8 vCPUs (AMD EPYC).", "a search for paths with PET-MAD, and its r²SCAN+rVV10 saddles in our DFT code, 2 runs (95 atoms): 1,464 to 2,344 s each on 16 vCPUs (AMD EPYC).", "r²SCAN+rVV10 single points in our DFT code, with a search for lower electronic states and Bader charges (95 atoms): 1,432 s on 16 vCPUs (Intel Xeon Platinum 8488C).", "the phases, bands and saddle relaxed again in r²SCAN, in our DFT code, with steps from PET-MAD (95 atoms): 2,749 s on 8 vCPUs (Intel Xeon).", "tighter r²SCAN relaxations of the phases in our DFT code (95 atoms): 927 s on 8 vCPUs (Intel Xeon).", "r²SCAN single points in our DFT code, with a search for lower electronic states (95 atoms): 584 s on 16 vCPUs (Intel Xeon).", "the phases, bands and saddle relaxed again in PBEsol, in our DFT code, with steps from PET-MAD (95 atoms): 2,174 s on 8 vCPUs (Intel Xeon).", "tighter PBEsol relaxations of the phases in our DFT code (95 atoms): 696 s on 8 vCPUs (Intel Xeon).", "PBEsol single points in our DFT code, with a search for lower electronic states (95 atoms): 308 s on 16 vCPUs (Intel Xeon).", "the phases, bands and saddle relaxed again in LDA, in our DFT code, with steps from PET-MAD (95 atoms): 2,849 s on 8 vCPUs (Intel Xeon).", "tighter LDA relaxations of the phases in our DFT code (95 atoms): 692 s on 8 vCPUs (Intel Xeon).", "LDA single points in our DFT code, with a search for lower electronic states (95 atoms): 59 s on 16 vCPUs (AMD EPYC 9R45).", "HSE06 single points in our DFT code, with a search for lower electronic states (95 atoms): 69 s on one H100.", "r²SCAN+rVV10 single points in our DFT code, with a search for lower electronic states and Berry phases (95 atoms): 1,539 s on 16 vCPUs (AMD EPYC).", "r²SCAN single points in our DFT code, with a search for lower electronic states and Berry phases (95 atoms): 935 s on 16 vCPUs (AMD EPYC 9R45).", "PBEsol single points in our DFT code, with a search for lower electronic states and Berry phases (95 atoms): 554 s on 16 vCPUs (AMD EPYC 9755).", "LDA single points in our DFT code, with a search for lower electronic states and Berry phases (95 atoms): 372 s on 16 vCPUs (Intel Xeon 6975P-C).", "r²SCAN+rVV10 single points in our DFT code, with a search for lower electronic states, 2 runs (95 atoms): 147 to 340 s each on 16 vCPUs (AMD EPYC, Intel Xeon)."]}